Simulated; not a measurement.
{"formula": "V5P2N", "space_group": "Pbam", "property": "orbital make-up of the electronic states", "method": {"name": "r²SCAN, with Löwdin's projections of the states", "program": "our DFT code", "known_error": "In our tests on 61 crystals, our DFT code and VASP agreed within 0.05 eV on a centre and 1 point on a share nine times in ten, but another choice of orbitals often changes a share by 10 to 60% of itself, and typically moves a centre by 0.1 eV, or by 0.3 for an early metal's d and 0.7 for a metal's p."}, "notes": ["Our DFT code projects the states on free atoms' orbitals, made orthogonal by Löwdin's method, and our own script averages over energy, so counts and shares are approximate.", "A shell's centre is the mean energy of the middle 80% of its filled states, over all its element's atoms, and its marks are the means around their 10% and 90% points. Its count includes its share of the bonds, so a formally empty shell has one too.", "What a shell has below the lowest energy that is counted, as in the 2s bands of N, O and F, is left out, so its count can be short.", "Energies are from the Fermi level, and states are counted down to −12 eV. A shell may have gaps between its marks, so its centre is a mean and needn't be a level. Weight in a distant band can pull a mark far out, and the centre too.", "Densities of states are of both spins, and are converged to about 5%, except beside narrow peaks and in dips. Those at the Fermi level are averaged over about 0.1 eV, so beside a steep edge they take in its tail.", "The rest of the states lies in shells that aren't named, such as most elements' outer s, or in no orbital, as between the atoms. Most metals' empty p shells aren't projected on, so their neighbours' counts and shares take in part of that weight."], "values": {"filled_shells": {"V 3d": {"electrons_per_atom": 4.0, "centre_eV": -2.37, "lower_mark_eV": -6.0, "upper_mark_eV": -0.4}, "P 3p": {"electrons_per_atom": 3.6, "centre_eV": -5.23, "lower_mark_eV": -7.1, "upper_mark_eV": -3.5}, "N 2p": {"electrons_per_atom": 4.1, "centre_eV": -6.16, "lower_mark_eV": -7.3, "upper_mark_eV": -4.4}}, "states_at_the_fermi_level_per_eV_per_atom": 0.49, "mean_states_per_eV_per_atom_in_ranges_from_the_fermi_level": {"−1.5 to 0 eV": 0.7, "−0.3 to 0 eV": 0.64, "0 to 0.3 eV": 0.5, "0 to 1.5 eV": 0.91}, "shares_at_the_fermi_level_percent": {"V 3d": 91, "N 2p": 2, "P 3p": 2, "the rest": 5}, "states_at_the_fermi_level_per_eV_per_atom_of_its_element": {"V 3d": 0.71, "P 3p": 0.04, "N 2p": 0.083}}, "structure": {"cell": {"a": 6.447, "b": 9.157, "c": 3.097}, "sites": [["V", "2a", 0, 0, 0], ["V", "4g", 0.1312, 0.3063, 0], ["V", "4h", 0.1886, 0.5655, 0.5], ["P", "4h", 0.0848, 0.822, 0.5], ["N", "2c", 0, 0.5, 0]], "relaxed_in": "r²SCAN", "starting_structure": "a calculated one from the Alexandria database"}, "ground_state": {"method": "r²SCAN", "program": "our DFT code", "energy_above_hull_meV_per_atom": 24, "magnetic_order": "none"}, "notes_on_the_results": {"notes": ["Within 1.5 eV of the Fermi level the density of states, per eV and atom and averaged over about 0.1 eV, is highest (1.25) at the upper end of that range. Within 1.5 eV of the Fermi level it is lowest (0.47) at +0.05 eV."]}, "run_times": {"this_property": ["Our DFT code, r²SCAN single point with density of states (16 atoms, 264 k-points, 1,470-point k-mesh for the density of states): 34 s on 16 vCPUs (AMD EPYC)."]}}